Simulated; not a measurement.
{"formula": "Ba2InO", "space_group": "Cmcm", "property": "phonon-limited electrical resistivity", "method": {"name": "An attempt at harmonic phonons and their coupling to the electrons by linear response in r²SCAN, without spin–orbit coupling", "program": "dft", "known_error": "In our tests, several metals that have been made had an imaginary phonon in PBEsol, and of the 48 that didn't, three had one in r²SCAN."}, "notes": ["The second relaxation and the linear response have no dispersion forces."], "values": {"resistivity_300K_microohm_cm": null}, "structure": {"cell": {"a": 4.02, "b": 21.277, "c": 5.376}, "sites": [["Ba", "4c", 0, 0.1053, 0.25], ["Ba", "4c", 0, 0.2891, 0.25], ["In", "4c", 0, 0.4596, 0.25], ["O", "4c", 0, 0.7093, 0.25]], "relaxed_in": "r²SCAN+rVV10", "starting_structure": "a calculated one from the Alexandria database"}, "ground_state": {"method": "r²SCAN+rVV10", "program": "dft", "energy_above_hull_meV_per_atom": 96, "magnetic_order": "none"}, "notes_on_the_results": {"notes": ["No value is given. In r²SCAN it has an imaginary harmonic phonon, of 4.0i meV at Γ. The crystal may distort, or be held by its atoms' own motion, or the functional may be wrong. A mode this small can also come from too few k-points. In that phonon, O has 55% of the atoms' mean square displacement and Ba 36%. That displacement is 100% along a. Of the mean square motion between O and its nearest neighbours (Ba), 31% is along the bonds and the rest across them. For the linear response, the crystal was first relaxed again in r²SCAN, where its volume is 3.8% larger and its cell's proportions change by 3%."]}, "run_times": {"this_property": ["r²SCAN single point, 2 runs (8 atoms): 7 s (48 k-points) and 13 s (384 k-points) on 4 vCPUs (Intel Xeon).", "r²SCAN relaxation (8 atoms, 189 k-points, 7 steps): 36 s on 4 vCPUs (Intel Xeon).", "r²SCAN DFPT electron–phonon coupling with its ground state, Boltzmann resistivity and Eliashberg equations, stopped early after an imaginary phonon (8 atoms, 243 k-points, 9-point q-mesh): 1.9 min on 60 vCPUs (Intel Xeon).", "Together these used 1.9 vCPU-hours."]}}